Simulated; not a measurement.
{"title": "H₂O breaking the Si–N back bond (to *N) of (*N)₂(*NH)Si(OH), on β-Si₃N₄(0001) with 6.0 OH and 6.0 NH per nm²", "sort": "cleavage of a back bond", "process": "chemical etching, by neutral molecules or atoms in a vacuum, with no ions, light or solvent", "equation": "(*N)₂(*NH)Si(OH) + H₂O(g) → (*N)(*NH)Si(OH)₂ + *NH", "notation": "A star marks an atom that is bound to the rest of the solid, a dot a dangling bond, and (g) one molecule or atom in the gas.", "surface": "β-Si₃N₄(0001) with 6.0 OH and 6.0 NH per nm².", "molecules": ["H₂O, water"], "series": [{"series": "A molecule breaks one of a surface atom's bonds (the proton's relay: none; the surface: β-Si₃N₄(0001) with 6.0 OH and 6.0 NH per nm²; the site: 1; the bond: to *N (a back bond); the atom's end groups: (OH); the atom's bonds to the solid: 3)", "what_changes": "the etchant", "here": "H₂O"}, {"series": "A molecule breaks one of a surface atom's bonds (the etchant: H₂O; the surface: β-Si₃N₄(0001) with 6.0 OH and 6.0 NH per nm²; the site: 1; the bond: to *N (a back bond); the atom's end groups: (OH); the atom's bonds to the solid: 3)", "what_changes": "the proton's relay", "here": "none"}, {"series": "A molecule breaks one of a surface atom's bonds (the etchant: H₂O; the proton's relay: none; the surface: β-Si₃N₄(0001) with 6.0 OH and 6.0 NH per nm²; the site: 1; the atom's end groups: (OH); the atom's bonds to the solid: 3; the kind of bond: one to the solid)", "what_changes": "the bond", "here": "to *N (a back bond)"}, {"series": "A molecule breaks one of a surface atom's bonds (the etchant: H₂O; the proton's relay: none; the surface: β-Si₃N₄(0001) with 6.0 OH and 6.0 NH per nm²; the site: 1; the bond: to *N (a back bond); the atom's bonds to the solid: 3)", "what_changes": "the atom's end groups", "here": "(OH)"}, {"series": "A molecule breaks one of a surface atom's bonds (the etchant: H₂O; the proton's relay: none; the atom's end groups: (OH); the atom's bonds to the solid: 3; the kind of bond: one to the solid)", "what_changes": "the surface and its site, and where an atom has unlike bonds the one that breaks", "here": "β-Si₃N₄(0001) with 6.0 OH and 6.0 NH per nm²; site 1; (*N)₂(*NH)Si(OH); bond to *N (a back bond)"}, {"series": "A molecule breaks one of a surface atom's bonds (the etchant: H₂O; the proton's relay: none; the surface: β-Si₃N₄(0001) with 6.0 OH and 6.0 NH per nm²; the site: 1; the atom's end groups at first: (OH); the kind of bond: one to the solid; the earlier steps' gas: H₂O)", "what_changes": "the number of earlier steps on that atom, and where an atom has unlike bonds the one that breaks", "here": "0, (*N)₂(*NH)Si(OH), bond to *N (a back bond)"}], "method": {"slab": "The slab was cut from the bulk crystal, with five atomic planes. Its lowest layers are held at the bulk's places, and their cut bonds are capped with H. Its top was annealed with the learned potential PET-MAD-S 1.6, and r²SCAN+rVV10 then chose among several forms. For this record DFT relaxed all but the 60 held atoms of the slab's 150 (Si₄₅N₆₀H₃₆O₉), in a periodic cell of 13.16 by 13.16 Å at 120° (1.50 nm²) that is 25 Å high. The cell's sides and the held atoms' places were set beforehand, with our DFT code, another plane-wave PAW code.", "dft": "Plane-wave PAW DFT in VASP 6.6.1, with a cutoff of 500 eV, the Γ point alone, Gaussian smearing of 0.01 eV and a dipole correction. Each gas is one molecule in a box, at the same cutoff. The PAW datasets are VASP's H_GW, N_GW_new, O_GW_new and Si, whose projectors are applied in real space on slabs. Structures were converged on r²SCAN+rVV10's own forces, to 0.03 eV/Å unless a doubt says otherwise, by our optimiser, in which a learned potential only chooses the next point. Each energy is then a single point from a fresh start, with its total moment held at a whole number. Where a closed shell on a slab had orbitals that polarise easily, or a narrow gap, a start with opposed moments was tried too, and a triplet if that won, if the gap was narrow or, in r²SCAN+rVV10, if one atom had filled and empty levels close together. A molecule with a small gap was tried at other total moments. Other methods began from r²SCAN+rVV10's moments, and on a slab kept an open shell's total. The lowest state is given, and that search can miss a lower one. The values in HSE06-D3(BJ), rev-vdW-DF2 and RPBE are such single points on r²SCAN+rVV10's structures, and not those methods' own minima or saddles. RPBE has no dispersion term, so can put a state that dispersion binds, as it does a large adsorbed molecule, far too high. Short launches in RPBE start each run, seed its spins, and print the charges of r²SCAN+rVV10's orbitals, which they then hold still. Their energies and forces, of which VASP can warn, aren't used. HSE06's exact exchange is on VASP's coarser grid (PRECFOCK = Fast), which by an estimate puts about 1% of such cases off by 0.02 to 0.05 eV, or over 10% of a small value.", "search": "Paths were searched with the potential PET-MAD (PET-MAD-S 1.6, learned from r²SCAN without spin), with D3(BJ) added. From 2 choices of reacting atoms it relaxed 210 poses with the bonds half made, tried to climb from 30 of them to saddles, and drove the bonds from 16 other starts, and found 44 paths, repeats included. 5 of the lowest paths were then tried in DFT. The record gives one that runs downhill from the gas if there is one, and otherwise the lowest, preferring those without side reactions. Each saddle has a negative curvature in DFT, and was followed down on both sides. A lower path, or another reaction altogether, may exist. Any barrier between the gas and the path's start wasn't searched for in DFT. Beside those counts, a second search from 40 new starts, with another learned potential, offered DFT two further paths. The lowest product was also sought by a second search, from new starts.", "clusters": "A value “on a cluster” is the slab's in HSE06-D3(BJ), plus the named method's less HSE06-D3(BJ)'s on H13N3O2Si3, which is cut from each structure around the reacting atoms, with H on its 9 cut bonds. A gas is its own cluster. Those runs are PySCF's, all-electron and scalar-relativistic (X2C), with density fitting and no counterpoise correction. The functionals are in x2c-TZVPPall with added diffuse functions, and the VV10 and rVV10 terms are evaluated on densities that were converged without them. CCSD(T) is on restricted Hartree–Fock orbitals in x2c-TZVPPall, with a frozen core, and without the empty natural orbitals that MP2 and HSE06 hardly fill. MP2 adds those orbitals and the step to x2c-QZVPPall with diffuse functions, without extrapolating. Whatever the cluster leaves out, such as most of a molecule's binding by dispersion, stays the hybrid's. As a test of the cut, the change from r²SCAN+rVV10 to HSE06-D3(BJ) in the barrier differs by 0.03 eV between cluster and slab, or 2% of that value. In six steps of deposition, ωB97M-V's values on a cluster lay a mean 0.07 eV (6%) from its values on the whole slab in our DFT code, mostly binding more, and 0.19 eV (25%) for one adsorption.", "zero_point_terms": "They are harmonic, from the vibrations of 12 atoms at and around the reacting bonds, with all the others held. DFT's are from central differences of 0.03 Å, which soften the turning of an X–H, so that a free H₂'s or HF's reads up to about 200i cm⁻¹. "}, "known_errors": ["Where 17 saddles from the same search were set against experiments, mostly for small molecules on silicon and metals, r²SCAN+rVV10's energy from the gas was off by 0.38 eV on average (70% of their mean size), and too low in 16. Against seven measured activation energies of eliminations from silanes, halodisilanes and germanes in the gas, r²SCAN+rVV10 with zero-point terms was off by 0.18 eV on average (8%), and missed our mark on the changes between like reactions (0.28 eV off, or about 100% of their mean size). On those molecules ωB97M-V (7%) and CCSD(T) (5%) met our marks. The highest step of one atom's removal didn't predict the measured activation energies of eight whole etches of Si and SiO₂, and missed our mark. Three of those, all by halogens or their atoms, had a stage for which no path to a stable product was found, and the other five were off by 0.8 eV on average (about 80%). These checks, and any counts of repeated searches, are from calculations in our DFT code, another code. The quickest 26 of 28 steps that were searched afresh in both codes had the same sort of outcome, though in one a search found only a part of the path. Their r²SCAN+rVV10 barriers and other energies differed by a mean 0.018 eV (under 2%), and by at most 0.05 eV but for two reaction energies (0.13 and 0.28 eV), whose searches probably found different products. The other 2 weren't compared.", "In a random 44 steps with a whole barrier, a harder search from another seed moved that by a mean 0.04 eV (3%), and lowered no highest saddle by over 0.05 eV, but in two it found only a barrier 0.3 or 0.5 eV (5 or 48%) higher. Of eight with a partial or stray path, it lowered one by 1.05 eV (75% of those barriers' mean). Of 11 with no barrier, it gave a saddle in one. ", "Energies are electronic ones, extrapolated to no smearing, with no zero-point, thermal or entropy terms and no spin–orbit coupling. They hold for this slab and coverage, and the slab's size wasn't varied for this case."], "reacting_bonds": {"mechanism_searched": "The reacting Si atom gains OH, and the N atom from which it parts gains H.", "site_and_mechanism": "directly", "bonds_to_form": ["Si85–O151", "N94–H152"], "bonds_to_break": ["O151–H152", "Si85–N94"]}, "outcome": "Two saddles were found on the path.", "values": [{"quantity": "barrier", "definition": "The energy of saddle 1 less that of the adsorbed complex. It's the path's largest rise from a minimum to a later saddle. The path itself starts 0.09 eV above the latter, and no barrier between those two was calculated.", "eV": {"r²SCAN+rVV10": 1.97, "CCSD(T) on a cluster": 2.1, "HSE06-D3(BJ)": 2.04, "rev-vdW-DF2": 1.9, "RPBE": 2.12, "ωB97M-V on a cluster": 2.07}, "agreement": "The slab's 3 methods with dispersion span 0.14 eV, or 7% of r²SCAN+rVV10's value.", "zero_point_term_to_add_eV": {"r²SCAN+rVV10": -0.06}}, {"quantity": "saddle's energy from the gas", "definition": "The energy of saddle 1 less that of the reactants apart. It's negative where the saddle lies below the gas's level.", "eV": {"r²SCAN+rVV10": 1.33, "CCSD(T) on a cluster": 1.55, "HSE06-D3(BJ)": 1.46, "rev-vdW-DF2": 1.32, "RPBE": 1.89, "ωB97M-V on a cluster": 1.5}, "agreement": "The slab's 3 methods with dispersion agree on the sign, and span 0.14 eV, or 11% of r²SCAN+rVV10's value. RPBE, without dispersion, has the same sign as r²SCAN+rVV10.", "zero_point_term_to_add_eV": {"r²SCAN+rVV10": 0.03}}, {"quantity": "reverse barrier", "definition": "The energy of saddle 1 less that of the path's end. It's the largest such rise on the way back from the path's end.", "eV": {"r²SCAN+rVV10": 0.84, "CCSD(T) on a cluster": 0.92, "HSE06-D3(BJ)": 0.85, "rev-vdW-DF2": 0.67, "RPBE": 0.52, "ωB97M-V on a cluster": 0.94}, "agreement": "The slab's 3 methods with dispersion span 0.18 eV, or 21% of r²SCAN+rVV10's value.", "zero_point_term_to_add_eV": {"r²SCAN+rVV10": -0.08}}, {"quantity": "adsorption energy", "definition": "The energy of the adsorbed complex less that of the reactants apart. It's negative where the gas binds, before it reacts. Only places near the reacting sites were searched.", "eV": {"r²SCAN+rVV10": -0.64, "CCSD(T) on a cluster": -0.55, "HSE06-D3(BJ)": -0.58, "rev-vdW-DF2": -0.58, "RPBE": -0.23, "ωB97M-V on a cluster": -0.57}, "agreement": "The slab's 3 methods with dispersion agree on the sign, and span 0.06 eV, or 9% of r²SCAN+rVV10's value. RPBE, without dispersion, has the same sign as r²SCAN+rVV10.", "zero_point_term_to_add_eV": {"r²SCAN+rVV10": 0.1}}, {"quantity": "reaction energy", "definition": "The energy of the path's end less that of the reactants apart. It's negative where the step releases energy. The product is the minimum in which this path ends, and may not be the lowest.", "eV": {"r²SCAN+rVV10": 0.49, "CCSD(T) on a cluster": 0.63, "HSE06-D3(BJ)": 0.61, "rev-vdW-DF2": 0.65, "RPBE": 1.38, "ωB97M-V on a cluster": 0.56}, "agreement": "The slab's 3 methods with dispersion agree on the sign, and span 0.16 eV, or 33% of r²SCAN+rVV10's value. RPBE, without dispersion, has the same sign as r²SCAN+rVV10.", "zero_point_term_to_add_eV": {"r²SCAN+rVV10": 0.12}}, {"quantity": "reaction energy to the lowest product found", "definition": "The same equation's energy, to the lowest product of a separate search over sites and conformers, which a learned potential proposed and DFT relaxed. No path to that product was calculated. This case's series take this value. Its route or site: directly. In it N79 is bonded to H152, Si43 and Si67; Si85 is bonded to O133, O151, N99 and N94; O151 is bonded to H153 and Si85; H152 is bonded to N79.", "eV": {"r²SCAN+rVV10": -0.04, "HSE06-D3(BJ)": 0.11, "rev-vdW-DF2": 0.07, "RPBE": 0.43}, "agreement": "The slab's 3 methods with dispersion disagree on the sign, and span 0.15 eV. RPBE, without dispersion, has the opposite sign to r²SCAN+rVV10."}], "rate_constants": {"about": "log₁₀ of rates in s⁻¹ over one saddle at one site, by harmonic transition-state theory. Each takes its method's energies, and r²SCAN+rVV10's quantum vibrations of the atoms that the zero-point terms cover, with those under 50 cm⁻¹ raised to that. The spread is that of the methods with dispersion. It isn't the whole error, since tunnelling, other paths, anharmonic motion and the other atoms' entropy are left out. None is given where a barrier is too low for the theory, or from a molecule that the method binds by under 3kT. They haven't been checked against measurements, and aren't rates of growth or etching.", "tables": [{"of": "From the gas over saddle 1. It's for a free site and an ideal gas at 1 Torr, and holds while adsorbed molecules mostly desorb again. None is given where they would mostly fill the site.", "rates": [{"celsius": 25, "log10_per_second": {"r²SCAN+rVV10": -20.9, "CCSD(T) on a cluster": -24.6, "HSE06-D3(BJ)": -23.2, "rev-vdW-DF2": -20.8, "RPBE": -30.5, "ωB97M-V on a cluster": -23.8}, "spread_in_decades": 3.8}, {"celsius": 250, "log10_per_second": {"r²SCAN+rVV10": -11.3, "CCSD(T) on a cluster": -13.4, "HSE06-D3(BJ)": -12.6, "rev-vdW-DF2": -11.2, "RPBE": -16.7, "ωB97M-V on a cluster": -12.9}, "spread_in_decades": 2.2}, {"celsius": 600, "log10_per_second": {"r²SCAN+rVV10": -6.0, "CCSD(T) on a cluster": -7.3, "HSE06-D3(BJ)": -6.8, "rev-vdW-DF2": -6.0, "RPBE": -9.3, "ωB97M-V on a cluster": -7.0}, "spread_in_decades": 1.3}]}, {"of": "From the adsorbed complex over saddle 1. The molecule can desorb instead, so this doesn't rank gases by how readily they react.", "rates": [{"celsius": 25, "log10_per_second": {"r²SCAN+rVV10": -20.0, "CCSD(T) on a cluster": -22.3, "HSE06-D3(BJ)": -21.2, "rev-vdW-DF2": -18.9, "RPBE": -22.6, "ωB97M-V on a cluster": -21.6}, "spread_in_decades": 3.4}, {"celsius": 250, "log10_per_second": {"r²SCAN+rVV10": -6.2, "CCSD(T) on a cluster": -7.5, "HSE06-D3(BJ)": -6.9, "rev-vdW-DF2": -5.6, "RPBE": null, "ωB97M-V on a cluster": -7.1}, "spread_in_decades": 1.9}, {"celsius": 600, "log10_per_second": {"r²SCAN+rVV10": 1.1, "CCSD(T) on a cluster": 0.3, "HSE06-D3(BJ)": 0.7, "rev-vdW-DF2": 1.5, "RPBE": null, "ωB97M-V on a cluster": 0.6}, "spread_in_decades": 1.2}]}, {"of": "Backwards from the path's end over saddle 1.", "rates": [{"celsius": 25, "log10_per_second": {"r²SCAN+rVV10": -0.4, "CCSD(T) on a cluster": -1.7, "HSE06-D3(BJ)": -0.5, "rev-vdW-DF2": 2.5, "RPBE": 5.1, "ωB97M-V on a cluster": -2.0}, "spread_in_decades": 4.5}, {"celsius": 250, "log10_per_second": {"r²SCAN+rVV10": 5.2, "CCSD(T) on a cluster": 4.4, "HSE06-D3(BJ)": 5.1, "rev-vdW-DF2": 6.8, "RPBE": 8.3, "ωB97M-V on a cluster": 4.2}, "spread_in_decades": 2.6}, {"celsius": 600, "log10_per_second": {"r²SCAN+rVV10": 8.1, "CCSD(T) on a cluster": 7.6, "HSE06-D3(BJ)": 8.1, "rev-vdW-DF2": 9.1, "RPBE": 10.0, "ωB97M-V on a cluster": 7.5}, "spread_in_decades": 1.6}]}]}, "states": {"about": "All of these are r²SCAN+rVV10's, unless a key names another method. An atom's number is its place in the cell, and a bonded neighbour is any atom within about 1.3 times the sum of the covalent radii, which at a saddle can be a mere contact. Energies count from the surface before the step, with any arriving gas far away. An imaginary wavenumber is from DFT's curvature along a direction that the optimiser's model gave, so its size is roughly a lower limit. Stiff vibrations are the harmonic ones above 1300 cm⁻¹, of the atoms around the reacting bonds alone. A slab's gap and edges are those of the whole thin slab at its k-points, surface states and underside included, so they aren't the material's own. Where a molecule has no bound empty level, its LUMO is a state of its box. The dipole is the whole cell's, and is positive where its positive end is on top. Bader's charges are from VASP's smooth valence density, in basins that critic2 found, and in tests lay up to 0.23 e from those of our DFT code (about 6% of Si's, and 10% of H's). ", "in_order": [{"state": "the surface before the step", "is": "a minimum", "lengths_Å": {"Si85–N94": 1.72}, "stiff_vibrations_per_cm": [3405, 3608], "bonded_neighbours_Å": {"Si85": "O133 1.63, N99 1.72, N94 1.72, N79 1.74", "N94": "Si88 1.72, Si91 1.72, Si85 1.72"}, "bader_charges_e": {"Si85": 3.13, "N94": -2.31}, "gap_eV": {"r²SCAN+rVV10": 4.63, "HSE06-D3(BJ)": 5.02}, "band_edges_from_the_vacuum_eV": {"r²SCAN+rVV10": {"highest_filled": -6.62, "lowest_empty": -1.99}, "HSE06-D3(BJ)": {"highest_filled": -7.26, "lowest_empty": -2.24}}, "dipole_e_Å": -1.22}, {"state": "the arriving gas", "is": "a molecule of H₂O", "lengths_Å": {"O151–H152": 0.96}, "stiff_vibrations_per_cm": [1629, 3778, 3882], "bonded_neighbours_Å": {"O151": "H152 0.96, H153 0.96", "H152": "O151 0.96"}, "bader_charges_e": {"O151": -1.25, "H152": 0.62}, "homo_lumo_gap_eV": {"r²SCAN+rVV10": 7.19, "HSE06-D3(BJ)": 7.95}}, {"state": "the adsorbed complex", "is": "a minimum off the path, the lowest that was found with the gas whole, which may lie at another site", "energy_eV": -0.64, "lengths_Å": {"O151–H152": 0.98, "O151–H143": 1.75, "H152–O133": 1.79}, "stiff_vibrations_per_cm": [1633, 3118, 3411, 3504, 3825], "bonded_neighbours_Å": {"O133": "H136 1.00, Si85 1.65", "H143": "O140 0.98", "O151": "H153 0.96, H152 0.98", "H152": "O151 0.98"}, "bader_charges_e": {"O133": -1.49, "H143": 0.69, "O151": -1.33, "H152": 0.69, "sum over the atoms from the gas": 0.02}, "gap_eV": {"r²SCAN+rVV10": 4.64, "HSE06-D3(BJ)": 5.02}, "dipole_e_Å": -0.73}, {"state": "the path's start", "is": "a minimum", "energy_eV": -0.55, "lengths_Å": {"Si85–O151": 3.58, "N94–H152": 2.91, "O151–H152": 0.97, "Si85–N94": 1.73}}, {"state": "saddle 1", "is": "a saddle", "energy_eV": 1.33, "lengths_Å": {"Si85–O151": 2.05, "N94–H152": 1.15, "O151–H152": 1.47, "Si85–N94": 1.85}, "angles_deg": {"H152–O151–Si85": 67, "N94–Si85–O151": 76, "O151–H152–N94": 134, "Si85–N94–H152": 80}, "imaginary_wavenumber_per_cm": 532, "stiff_vibrations_per_cm": [1443, 1985, 3492, 3633, 3779], "bonded_neighbours_Å": {"Si85": "O133 1.67, O151 2.05, N99 1.71, N79 1.82, N94 1.85", "N94": "H152 1.15, Si88 1.78, Si91 1.78, Si85 1.85", "O151": "H153 0.96, Si85 2.05", "H152": "N94 1.15"}, "bader_charges_e": {"Si85": 3.13, "N94": -2.17, "O151": -1.37, "H152": 0.55, "sum over the atoms from the gas": -0.2}, "gap_eV": {"r²SCAN+rVV10": 4.64, "HSE06-D3(BJ)": 5.01}, "dipole_e_Å": -1.09}, {"state": "intermediate 1", "is": "a minimum", "energy_eV": 1.11, "lengths_Å": {"Si85–O151": 1.79, "N94–H152": 1.03, "O151–H152": 2.14, "Si85–N94": 1.89}}, {"state": "saddle 2", "is": "a saddle", "energy_eV": 1.32, "lengths_Å": {"Si85–O151": 1.81, "N94–H152": 1.03, "O151–H152": 2.53, "Si85–N94": 1.9}, "angles_deg": {"H152–O151–Si85": 62, "N94–Si85–O151": 99, "O151–H152–N94": 96, "Si85–N94–H152": 100}, "imaginary_wavenumber_per_cm": 444, "stiff_vibrations_per_cm": [3340, 3504, 3742, 3829], "bonded_neighbours_Å": {"Si85": "O133 1.71, O151 1.81, N99 1.72, N79 1.87, N94 1.90", "N94": "H152 1.03, Si91 1.83, Si88 1.83, Si85 1.90", "O151": "H153 0.96, Si85 1.81", "H152": "N94 1.03"}, "bader_charges_e": {"Si85": 3.14, "N94": -2.02, "O151": -1.42, "H152": 0.47, "sum over the atoms from the gas": -0.34}, "gap_eV": {"r²SCAN+rVV10": 4.64, "HSE06-D3(BJ)": 5.04}, "dipole_e_Å": -0.83}, {"state": "the path's end", "is": "a minimum", "energy_eV": 0.49, "lengths_Å": {"Si85–O151": 1.66, "N94–H152": 1.01, "O151–H152": 3.75, "Si85–N94": 2.91}, "stiff_vibrations_per_cm": [3506, 3506, 3672, 3815], "bonded_neighbours_Å": {"Si85": "O151 1.66, O133 1.67, N99 1.70, N79 1.73", "N94": "H152 1.01, Si91 1.69, Si88 1.70", "O151": "H153 0.97, Si85 1.66", "H152": "N94 1.01"}, "bader_charges_e": {"Si85": 3.15, "N94": -2.01, "O151": -1.51, "H152": 0.47, "sum over the atoms from the gas": -0.35}, "gap_eV": {"r²SCAN+rVV10": 4.65, "HSE06-D3(BJ)": 5.05}, "dipole_e_Å": -0.92}]}, "structures": {"about": "Positions in Å of the reacting groups and the atoms that hold them, with the vacuum along +z. The minima and saddles are r²SCAN+rVV10's. The slab is periodic in its plane, so two bonded atoms may be printed a cell apart.", "the path's start": "N79 1.96 1.39 11.55; Si85 1.54 2.21 13.02; Si88 3.88 4.02 12.99; Si91 1.15 5.17 13.00; N94 2.19 3.81 13.12; N99 -0.16 2.41 12.97; O133 2.10 1.39 14.32; O151 2.79 3.21 16.22; H152 3.36 3.86 15.79; H153 2.00 3.71 16.47", "saddle 1": "N79 1.94 1.41 11.62; Si85 1.49 2.14 13.23; Si88 3.97 4.04 13.00; Si91 1.13 5.21 12.99; N94 2.22 3.83 13.28; N99 -0.18 2.36 12.95; O133 2.50 1.15 14.12; O151 1.17 2.74 15.16; H152 2.02 3.67 14.40; H153 0.46 3.33 15.42", "saddle 2": "N79 1.94 1.41 11.65; Si85 1.45 2.06 13.34; Si88 3.99 4.02 12.99; Si91 1.10 5.19 13.00; N94 2.22 3.80 13.39; N99 -0.15 2.46 12.84; O133 2.71 1.17 14.07; O151 0.71 2.03 15.00; H152 2.28 3.93 14.41; H153 0.90 2.70 15.66", "the path's end": "N79 1.82 1.21 11.59; Si85 1.09 1.40 13.15; Si88 3.98 4.06 13.05; Si91 1.15 5.24 13.04; N94 2.30 4.03 13.34; N99 -0.11 2.58 12.88; O133 2.26 1.59 14.33; O151 0.14 0.30 13.94; H152 2.10 3.49 14.17; H153 0.53 -0.51 14.30"}, "notes_on_the_results": {"doubts": ["The crystal's own narrow channels run straight through the slab, to its held back. Its lowest empty level lies at its back."]}, "run_times": ["search for the lowest product with the learned potential PET-MAD and D3(BJ) (153 atoms): 1,026 s on 16 vCPUs (AMD EPYC).", "search for the step's paths with the learned potential PET-MAD and D3(BJ) (153 atoms): 6,504 s on 16 vCPUs (AMD EPYC).", "starts for a second search with the learned potential PET-MAD and D3(BJ) (153 atoms): 490 s on 8 vCPUs (AMD EPYC).", "searches for saddles and their ends with a learned potential, and not DFT (153 atoms): 76 s on one shared H100.", "single points on a second search's paths with the learned potential PET-MAD and D3(BJ) (153 atoms): 189 s on 4 vCPUs (AMD EPYC).", "first guesses at the step's saddles with the learned potential PET-MAD and D3(BJ) (153 atoms): 639 s on 16 vCPUs (AMD EPYC).", "relaxations with a learned potential, and not DFT (153 atoms): 78 s on one shared H100.", "checks of the proposed structures with the learned potential PET-MAD and D3(BJ) (153 atoms): 44 s on 8 vCPUs (AMD EPYC).", "single points of a molecule or a capped cluster in HSE06-D3(BJ), ωB97M-V, r²SCAN+rVV10, in a triple-zeta basis, in PySCF, 6 runs (3 to 21 atoms): 12 to 144 s each on 8 vCPUs (AMD EPYC).", "CCSD(T) of a molecule or a capped cluster in a triple-zeta basis, with MP2 in a quadruple-zeta one, in PySCF, 5 runs (18 to 21 atoms): 512 to 737 s each on 16 vCPUs (AMD EPYC).", "CCSD(T) of a molecule or a capped cluster in a triple-zeta basis, with MP2 in a quadruple-zeta one, in PySCF (3 atoms): 6 s on 8 vCPUs (AMD EPYC)."]}